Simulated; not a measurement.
{"formula": "Pd7In", "space_group": "Fm-3m", "property": "relaxed structure and formation energy", "method": {"name": "r²SCAN", "program": "dft", "known_error": "On alloys and other crystals with few anions or none in our tests, it missed measured formation enthalpies by 0.05 eV per atom and volumes by 1.5% on average. Its competing phases and elements may have used any of our builds. Put on one zero, their energies agreed within 0.13 meV per atom in nine of ten, but about one magnetic run in fifty ended in another state."}, "notes": ["A learned potential took the relaxation's first steps, and DFT finished it. No distortion of lower symmetry was looked for, except any that an order of spins or orbitals brings, so the crystal may be unstable against one.", "The hull is built from a list of measured and predicted phases of these elements, in the same method. Most of those were relaxed by a learned potential and then loosely by DFT, which in a few left the potential's cell as it was.", "In our tests the cohesive energies of 22 transition metals missed by 0.4 eV per atom on average, and a compound carries its elements' errors in proportion.", "The states at the Fermi level are averaged over about 0.1 eV.", "A label such as Pd1 counts that element's sites, in the structure's order.", "The formation energy is relative to fcc Pd (ferromagnetic in r²SCAN, unlike the real metal; the moments lower that metal by about 10 meV per Pd atom) and tetragonal In."], "structure": {"cell": {"a": 7.899}, "sites": [["Pd", "4a", 0, 0, 0], ["Pd", "24d", 0, 0.25, 0.25], ["In", "4b", 0.5, 0.5, 0.5]], "relaxed_in": "r²SCAN", "before_relaxation": {"source": "a calculated one from the Alexandria database", "space_group": "Fm-3m", "cell": {"a": 7.985}, "sites": [["Pd", "4a", 0, 0, 0], ["Pd", "24d", 0, 0.25, 0.25], ["In", "4b", 0.5, 0.5, 0.5]]}}, "values": {"formation_energy_eV_per_atom": -0.246, "energy_above_hull_meV_per_atom": 13, "cohesive_energy_eV_per_atom": 4.13, "band_gap_eV": 0.0, "states_at_fermi_level_per_eV_per_atom": 1.35, "unenhanced_sommerfeld_coefficient_mJ_per_K2_per_mol_of_atoms": 3.18, "density_g_per_cm3": 11.59, "volume_Å3_per_atom": 15.4, "magnetic_order": "none", "dimensions_of_bonding": 3, "is_polar": false, "nearest_neighbours_Å": {"Pd–In": 2.79, "Pd–Pd": 2.79}, "neighbours": {"Pd1": "12 Pd at 2.79 Å [cuboctahedron]", "Pd2": "10 Pd at 2.79 Å and 2 In at 2.79 Å [cuboctahedron]", "In": "12 Pd at 2.79 Å [cuboctahedron]"}, "lowest_mixture_of_other_formulas": [{"formula": "Pd8In", "space_group": "I4/mmm", "share_of_atoms": 0.844, "formation_energy_eV_per_atom": -0.231, "structure_is_from": "Alexandria"}, {"formula": "Pd4In", "space_group": "I4/m", "share_of_atoms": 0.156, "formation_energy_eV_per_atom": -0.414, "structure_is_from": "our own calculations"}], "energy_above_that_mixture_meV_per_atom": 13}, "notes_on_the_results": {"notes": ["Another structure of this formula, one from Alexandria in space group I4/mmm, lies 5 meV per atom below the crystal, which counts as a tie, and has nearly the same volume.", "No lower state came from starting with parallel or opposed spins. The first, coarse run had moments, which died in the relaxation."]}, "run_times": {"relaxation_and_ground_state": ["The learned potential PET-MAD, first guess at the structure, which DFT may not use (8 atoms): 11 s on 4 vCPUs (AMD EPYC).", "r²SCAN single point, 11 runs (8 atoms): from 4 s (7×7×7 k-mesh, light settings) to 22 s (7×7×7 k-mesh, spin-polarised, light settings) on 4 vCPUs (Intel Xeon), summing to 2.0 min.", "r²SCAN single point (16 atoms, 216 k-points, spin-polarised, light settings): 26 s on 16 vCPUs (Intel Xeon).", "r²SCAN relaxation, 2 runs (8 atoms, 7×7×7 k-mesh, spin-polarised, 4 steps): 14 to 15 s each on 4 vCPUs (Intel Xeon).", "r²SCAN single point with band energies (8 atoms, 7×7×7 k-mesh, bands at 72 k-points): 18 s on 4 vCPUs (Intel Xeon).", "Together these used 19 vCPU-minutes."]}}